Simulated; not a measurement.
{"material": "amorphous Si₆₇H₃₃ at 1.836 g/cm³", "nominal_atomic_percent": {"H": 33.0, "Si": 67.0}, "how_its_cells_were_made": "Learned potentials (NEPs) cooled 6 melts of about 129 atoms (starting temperature 2100 to 2400 K) at 4.7 to 21 K/ps, at the stated density. Of several coolings of each, the amorphous one of lowest energy was annealed by the learned potential PET-MAD. The amorphous ones were 6 from NEP89. VASP, in r²SCAN+rVV10 without spin, then relaxed each glass's atoms at 0 K. Springs hindered gas molecules from forming while it was hot. The density is an input. So fast a quench leaves far more dangling bonds than a real film has, and the composition may really crystallise or unmix.", "caution": "Some of these results are doubtful; see the notes after them.", "remarks": ["Some of these results are doubtful; see the notes after them."], "cell": "Number 2 of 4. One cell's values scatter about the glass's.", "atoms_in_the_cell": {"H": 42, "Si": 86}, "structure": {"method": "A learned potential's quench, last relaxed in r²SCAN+rVV10 by our DFT code.", "cubic_cell_side_angstrom": 13.051, "positions_angstrom": {"H": [[2.18, 7.71, 5.18], [0.92, 8.46, 7.08], [1.42, 6.72, 8.19], [3.35, 6.17, 0.18], [8.96, 6.46, 3.0], [2.52, 3.36, 4.34], [5.19, 8.4, 0.18], [12.14, 10.48, 1.8], [2.68, 5.45, 2.36], [10.61, 5.62, 5.71], [5.4, 6.55, 9.1], [7.76, 8.23, 1.92], [5.98, 5.15, 3.39], [11.74, 7.98, 1.63], [8.07, 4.6, 4.6], [0.82, 6.48, 0.65], [6.97, 0.77, 5.85], [12.44, 7.2, 4.05], [5.72, 10.0, 2.66], [8.05, 10.0, 10.59], [0.54, 2.14, 3.76], [11.65, 10.26, 9.14], [1.01, 8.06, 1.86], [9.95, 12.47, 5.64], [2.5, 6.46, 11.22], [4.91, 7.15, 5.13], [7.62, 5.33, 7.0], [8.8, 12.69, 1.27], [0.2, 9.08, 12.76], [10.49, 8.57, 4.47], [5.16, 4.62, 5.74], [0.21, 4.35, 2.65], [10.21, 4.45, 2.64], [4.81, 2.41, 4.84], [6.78, 11.49, 3.99], [8.62, 11.82, 3.5], [11.84, 7.73, 6.32], [12.24, 4.16, 4.69], [3.54, 5.74, 7.83], [2.23, 8.11, 10.3], [7.86, 8.09, 4.79], [9.44, 10.49, 1.53]], "Si": [[12.66, 11.39, 2.87], [11.73, 1.91, 1.45], [1.25, 9.57, 8.02], [3.05, 11.95, 6.14], [12.78, 9.29, 9.74], [5.16, 0.59, 11.23], [2.73, 0.71, 1.01], [12.67, 4.04, 7.79], [5.82, 8.38, 11.87], [4.84, 2.4, 7.93], [2.67, 1.79, 8.33], [3.09, 8.71, 9.23], [8.81, 10.58, 9.05], [2.33, 8.97, 4.38], [11.12, 0.83, 12.44], [0.33, 10.24, 11.81], [2.53, 3.0, 0.77], [5.08, 4.02, 11.55], [8.2, 5.95, 10.14], [8.06, 1.53, 9.69], [2.94, 0.1, 4.13], [7.46, 12.45, 8.81], [6.16, 1.7, 1.66], [11.34, 6.52, 11.97], [5.89, 2.43, 10.01], [10.0, 4.84, 11.19], [7.71, 9.78, 12.14], [4.28, 6.98, 8.2], [9.62, 7.13, 8.68], [6.34, 10.83, 5.24], [2.97, 0.08, 11.86], [10.91, 0.55, 5.4], [4.45, 9.98, 10.68], [8.84, 3.71, 12.87], [7.36, 8.83, 5.99], [5.16, 8.02, 6.33], [9.83, 3.23, 1.85], [11.36, 0.27, 3.11], [5.62, 3.2, 5.83], [9.47, 2.79, 8.34], [2.95, 10.45, 1.23], [10.62, 7.89, 0.65], [1.54, 5.34, 11.0], [0.26, 10.11, 4.73], [3.56, 6.43, 1.64], [6.48, 12.68, 6.71], [5.32, 11.93, 9.67], [1.74, 2.13, 4.65], [10.78, 11.44, 9.88], [12.56, 0.26, 7.03], [6.16, 11.37, 12.73], [11.28, 3.44, 9.65], [4.34, 13.0, 7.77], [9.84, 2.53, 6.06], [0.14, 5.47, 12.85], [2.76, 3.47, 11.49], [8.09, 2.03, 2.95], [6.31, 6.11, 11.5], [8.69, 7.08, 1.67], [11.24, 0.41, 8.93], [5.14, 11.01, 1.73], [0.49, 5.85, 8.96], [11.33, 11.5, 12.16], [8.8, 1.5, 11.94], [12.4, 1.58, 10.58], [8.61, 5.03, 8.09], [9.81, 10.0, 0.17], [4.6, 0.16, 2.43], [0.9, 2.16, 6.88], [1.72, 12.15, 2.34], [0.32, 3.67, 1.33], [11.34, 4.33, 5.86], [5.62, 5.38, 1.96], [11.75, 7.2, 9.76], [2.64, 10.84, 11.99], [6.87, 0.5, 12.83], [7.85, 3.17, 4.97], [11.88, 8.27, 4.94], [4.87, 3.48, 0.87], [9.1, 12.97, 2.7], [7.4, 5.55, 0.45], [9.17, 9.05, 7.43], [4.14, 9.99, 5.49], [1.78, 1.58, 10.51], [2.43, 8.41, 2.14], [0.84, 11.41, 6.62]]}}, "density": {"method": "It's an input.", "g_per_cm3": 1.84}, "pressure": {"method": "The static pressure at that density, in r²SCAN+rVV10 by our DFT code.", "known_error": "It was within 1.5 GPa of VASP's in 19 films. It depends on the quench, and isn't a prediction of a deposited film's stress.", "gpa": 0.4}, "thermal_conductivity": {"method": "Calculated by the harmonic theory of Allen and Feldman, in r²SCAN+rVV10 without spin, by our plane-wave PAW DFT code. That relaxed the cell's atoms again at its volume, to 0.003 eV/Å, and found its force constants by perturbation theory, at 500 eV and the k-point (¼, ¼, ¼). They were interpolated to 4×4×4 wavevectors. The long-ranged forces of the Born charges are left out in this cell, where the filled and empty levels at that k-point, which may be a defect's, lie within 0.5 eV, and the levels there are smeared by 0.05 eV. A mode's diffusivity sums its couplings to the others by the heat flux, and we gave that sum's delta function a Gaussian's standard deviation of 1.1 meV, which is four spacings of the lower half of the modes. The modes have Bose–Einstein statistics, and the structure is frozen at every temperature. Anharmonicity, the long free paths of sound waves, any electrons' heat and a film's interfaces are left out.", "known_error": "It failed its check, and can read far too low. For 17 films of silicon nitride, silicon and carbon at room temperature, it gave a median 0.7 of the measured value, and 0.4 to 1.0 for eight in ten. It told them apart no better than one constant does. Hydrogenated silicon came out at a third of the measured value, and a bulk diamond-like carbon at under a tenth. Three carbon films read 0.8 to 1.5 at room temperature, and 0.4 to 0.9 at 100 K.", "at_300_k_w_per_m_k": 0.467, "along_x_y_and_z_at_300_k_w_per_m_k": [0.554, 0.431, 0.417], "by_temperature_w_per_m_k": {"100 K": 0.286, "150 K": 0.367, "200 K": 0.416, "250 K": 0.447, "300 K": 0.467, "400 K": 0.491, "500 K": 0.503, "600 K": 0.51}}, "notes_on_the_results": {"caution": ["Some or all of this glass's cells have partly unmixed, into domains about as wide as a cell. So the values can depend on the cell's size, and needn't be a uniform glass's."], "remarks": ["At this density 2 of the 6 melts ended with a large hole, or with no network that runs through the cell in all three directions, and are left out."]}, "run_times": ["r²SCAN+rVV10 relaxation, perturbation theory and Allen–Feldman sums in our DFT code (128 atoms): 1,956 s on 16 vCPUs (AMD EPYC)."]}